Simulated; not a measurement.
{"formula": "Co2As", "space_group": "Amm2", "property": "Bader charges", "method": {"name": "r²SCAN, with Bader's analysis of the density", "program": "our DFT code", "known_error": "In our tests on over 100 crystals, our DFT code's and VASP's mean charges of an element differed by 0.01 e in the median, and by about 0.3 e at most, in perchlorates, where our DFT code's match a calculation with all the electrons."}, "notes": ["Sites are numbered by element in the order of the structure's list, and are given only where an element's atoms differ by 0.05 e or more.", "A Bader charge is not an oxidation state: in a salt it's usually smaller, and in an alloy it also counts how the atoms share the space.", "Our own script averages the atoms' charges, and gives any maximum of the density on a bond between two like atoms of a non-metal or metalloid to those atoms.", "Electrons between the atoms, as in an electride, count as an atom's unless the density has a maximum there.", "The remaining notes are on the crystal's structure and ground state.", "r²SCAN puts the magnetic metals Cr, Fe and Co too low in energy beside many of their compounds, so one that has been made can seem unstable, most of all where that element is among its competing phases.", "r²SCAN can give a metal moments that are too large, or that the real one lacks, and can choose the wrong order."], "caution": "The crystal's structure or ground state is in some doubt; see the notes after the results.", "structure": {"cell": {"a": 3.572, "b": 10.393, "c": 5.873}, "sites": [["Co", "2a", 0, 0, 0], ["Co", "2b", 0.5, 0, 0.3224], ["Co", "4d", 0, 0.1912, 0.3651], ["Co", "4e", 0.5, 0.1257, 0.7054], ["As", "2a", 0, 0, 0.5848], ["As", "4e", 0.5, 0.17, 0.0767]], "relaxed_in": "r²SCAN", "starting_structure": "a calculated one from the Materials Project"}, "values": {"mean_charges_e": {"Co": 0.22, "As": -0.45}, "charges_of_unlike_sites_e": {"Co1": 0.41, "Co2": 0.07, "Co3": 0.38, "Co4": 0.05}, "mean_basin_volumes_Å3": {"Co": 10.7, "As": 14.8}}, "ground_state": {"method": "r²SCAN", "program": "our DFT code", "energy_above_hull_meV_per_atom": 136, "magnetic_order": "antiferromagnetic"}, "notes_on_the_results": {"notes": ["The remaining notes are on the crystal's structure and ground state.", "The crystal's relaxation began in space group P-62m with 9 atoms in the primitive cell, and didn't keep that symmetry.", "Another structure of this formula, one built by analogy with a form of Co₂P, in space group Pnma, lies 8 meV per atom below the crystal.", "A non-collinear magnetic order, of which none was calculated, is likely to be lower."]}, "run_times": {"this_property": ["Our DFT code, r²SCAN single point with Bader charges (18 atoms, 700 k-points, spin-polarised): 7.4 min on 16 vCPUs (AMD EPYC)."]}}